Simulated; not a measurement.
{"formula": "Rh6CuIn5", "space_group": "Cmmm", "property": "orbital make-up of the electronic states", "method": {"name": "r²SCAN, with Löwdin's projections of the states", "program": "our DFT code", "known_error": "In our tests on 61 crystals, our DFT code and VASP agreed within 0.05 eV on a centre and 1 point on a share nine times in ten, but another choice of orbitals often changes a share by 10 to 60% of itself, and typically moves a centre by 0.1 eV, or by 0.3 for an early metal's d and 0.7 for a metal's p."}, "notes": ["Our DFT code projects the states on free atoms' orbitals, made orthogonal by Löwdin's method, and our own script averages over energy, so counts and shares are approximate.", "A shell's centre is the mean energy of the middle 80% of its filled states, over all its element's atoms, and its marks are the means around their 10% and 90% points. Its count includes its share of the bonds, so a formally empty shell has one too.", "Energies are from the Fermi level, and states are counted down to −12 eV, or −17 for In 5s and In 5p. A shell may have gaps between its marks, so its centre is a mean and needn't be a level. Weight in a distant band can pull a mark far out, and the centre too.", "Densities of states are of both spins, and are converged to about 5%, except beside narrow peaks and in dips. Those at the Fermi level are averaged over about 0.1 eV, so beside a steep edge they take in its tail.", "The rest of the states lies in shells that aren't named, such as most elements' outer s, or in no orbital, as between the atoms. Most metals' empty p shells aren't projected on, so their neighbours' counts and shares take in part of that weight.", "These states are calculated without spin–orbit coupling, which would split In 5p."], "values": {"filled_shells": {"Rh 4d": {"electrons_per_atom": 8.5, "centre_eV": -2.28, "lower_mark_eV": -4.3, "upper_mark_eV": -0.9}, "Cu 3d": {"electrons_per_atom": 9.7, "centre_eV": -2.15, "lower_mark_eV": -3.4, "upper_mark_eV": -0.9}, "In 5s": {"electrons_per_atom": 1.0, "centre_eV": -6.76, "lower_mark_eV": -9.0, "upper_mark_eV": -3.8}, "In 5p": {"electrons_per_atom": 2.0, "centre_eV": -3.99, "lower_mark_eV": -7.5, "upper_mark_eV": -1.4}}, "states_at_the_fermi_level_per_eV_per_atom": 0.21, "mean_states_per_eV_per_atom_in_ranges_from_the_fermi_level": {"−1.5 to 0 eV": 1.03, "−0.3 to 0 eV": 0.32, "0 to 0.3 eV": 0.19, "0 to 1.5 eV": 0.39}, "shares_at_the_fermi_level_percent": {"Rh 4d": 65, "In 5p": 20, "Cu 3d": 7, "In 5s": 2, "the rest": 6}, "states_at_the_fermi_level_per_eV_per_atom_of_its_element": {"Rh 4d": 0.27, "Cu 3d": 0.17, "In 5s": 0.011, "In 5p": 0.097}}, "structure": {"cell": {"a": 4.473, "b": 13.418, "c": 6.326}, "sites": [["Rh", "4k", 0, 0, 0.2487], ["Rh", "8n", 0, 0.3343, 0.2459], ["Cu", "2b", 0.5, 0, 0], ["In", "2c", 0.5, 0, 0.5], ["In", "4i", 0, 0.1619, 0], ["In", "4j", 0, 0.1674, 0.5]], "relaxed_in": "r²SCAN", "starting_structure": "a calculated one from the Alexandria database"}, "ground_state": {"method": "r²SCAN", "program": "our DFT code", "energy_above_hull_meV_per_atom": 0, "magnetic_order": "none"}, "notes_on_the_results": {"notes": ["Within 1.5 eV of the Fermi level the density of states, per eV and atom and averaged over about 0.1 eV, is highest (2.28) at the lower end of that range. Within 1.5 eV of the Fermi level it is lowest (0.19) at +0.10 eV."]}, "run_times": {"this_property": ["Our DFT code, r²SCAN single point with density of states (12 atoms, 486 k-points, 2,816-point k-mesh for the density of states): 57 s on 16 vCPUs (AMD EPYC)."]}}